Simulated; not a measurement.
{"formula": "Y3Sc2Al3O12", "space_group": "Ia-3d", "property": "electric field gradients and quadrupole couplings", "method": {"name": "r²SCAN", "program": "dft", "known_error": "In our tests on 74 crystals, 83 quadrupole couplings of various elements lay typically 10% from the measured ones, and within 25% four times in five, though small ones can be far off."}, "notes": ["The gradients are for atoms at rest. Vzz is the tensor's principal value of largest size. A coupling is the size of eQVzz/h, for the isotope's tabulated quadrupole moment Q (Stone, IAEA, INDC(NDS)-0833, 2021).", "The remaining notes are on the crystal's structure and ground state.", "The gap in r²SCAN is typically 20 to 30% too narrow, by our tests."], "structure": {"cell": {"a": 12.333}, "sites": [["Y", "24c", 0.125, 0, 0.25], ["Sc", "16a", 0, 0, 0], ["Al", "24d", 0.375, 0, 0.25], ["O", "96h", 0.0315, 0.0568, 0.6568]], "relaxed_in": "r²SCAN", "starting_structure": "a calculated one from the Materials Project"}, "values": {"sites": {"Y": {"Vzz_1e21_V_per_m2": -6.57, "asymmetry": 0.17}, "Sc": {"Vzz_1e21_V_per_m2": -1.27, "asymmetry": 0.0, "isotope": "45Sc", "quadrupole_coupling_size_MHz": 6.74, "highest_NQR_line_MHz": 1.44}, "Al": {"Vzz_1e21_V_per_m2": -1.73, "asymmetry": 0.0, "Vzz_axis": "along ⟨100⟩", "isotope": "27Al", "quadrupole_coupling_size_MHz": 6.13, "highest_NQR_line_MHz": 1.84}, "O": {"Vzz_1e21_V_per_m2": 2.32, "asymmetry": 0.65, "isotope": "17O", "quadrupole_coupling_size_MHz": 1.43, "highest_NQR_line_MHz": 0.402}}}, "ground_state": {"method": "r²SCAN", "program": "dft", "energy_above_hull_meV_per_atom": 0, "magnetic_order": "none"}, "notes_on_the_results": {"notes": ["Among the atoms of Al, Vzz lies along 3 different directions.", "By Löwdin's projections, Al's p orbital along the axis of Vzz holds 0.45 electrons, and the two across it 0.41 each on average. These counts move charge from anions to cations, so they compare only between sites with like neighbours, and to about 0.03 electron. In our tests an imbalance of under 0.2 electron followed the gradient poorly."]}, "run_times": {"this_property": ["r²SCAN single point with electric field gradients (80 atoms, 4×4×4 k-mesh): 21 s on 16 vCPUs (AMD EPYC).", "r²SCAN single point (80 atoms, 4×4×4 k-mesh): 33 s on 16 vCPUs (AMD EPYC).", "Together these used 14 vCPU-minutes."]}}